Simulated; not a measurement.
{"formula": "C12H16Te2", "space_group": "P2_1", "property": "orbital make-up of the electronic states", "method": {"name": "r²SCAN+rVV10, with Löwdin's projections of the states", "program": "our DFT code", "known_error": "In our tests on 61 crystals, our DFT code and VASP agreed within 0.05 eV on a centre and 1 point on a share nine times in ten, but another choice of orbitals often changes a share by 10 to 60% of itself, and typically moves a centre by 0.1 eV, or by 0.3 for an early metal's d and 0.7 for a metal's p."}, "notes": ["Our DFT code projects the states on free atoms' orbitals, made orthogonal by Löwdin's method, and our own script averages over energy, so counts and shares are approximate.", "A shell's centre is the mean energy of the middle 80% of its filled states, over all its element's atoms, and its marks are the means around their 10% and 90% points. Its count includes its share of the bonds, so a formally empty shell has one too.", "Energies are from the valence-band top, and states are counted down to −12 eV, or −17 for C 2p, Te 5s and Te 5p. A shell may have gaps between its marks, so its centre is a mean and needn't be a level. Weight in a distant band can pull a mark far out, and the centre too.", "The shares of the highest filled and the lowest empty state are means over any states that are degenerate with them. Those within 0.3 eV can differ, since a flatter band nearby can outweigh that state.", "The rest of the states lies in shells that aren't named, such as most elements' outer s, or in no orbital, as between the atoms.", "These states are calculated without spin–orbit coupling, which would split Te 5p.", "The remaining notes are on the crystal's structure and ground state.", "In a crystal of molecules, the gap in r²SCAN+rVV10 was typically 35 to 45% narrower than by G₀W₀ in our tests."], "structure": {"cell": {"a": 9.751, "b": 4.541, "c": 14.455, "beta": 104.96}, "sites": [["C", "2a", 0.0071, 0, 0.1547], ["C", "2a", 0.0316, 0.9288, 0.692], ["C", "2a", 0.0496, 0.5483, 0.3757], ["C", "2a", 0.1088, 0.1933, 0.1181], ["C", "2a", 0.1506, 0.6921, 0.4544], ["C", "2a", 0.2133, -0.0028, 0.0853], ["C", "2a", 0.2642, 0.8708, 0.4224], ["C", "2a", 0.3593, 0.687, 0.3763], ["C", "2a", 0.4197, 0.1897, 0.6885], ["C", "2a", 0.4536, 0.4283, 0.1466], ["C", "2a", 0.4769, 0.8701, 0.3529], ["C", "2a", 0.4872, 0.0478, 0.7786], ["H", "2a", 0.0486, 0.3445, 0.8997], ["H", "2a", 0.0507, 0.3322, 0.0591], ["H", "2a", 0.06, 0.8743, 0.2182], ["H", "2a", 0.0928, 0.8372, 0.4919], ["H", "2a", 0.1655, 0.3428, 0.1745], ["H", "2a", 0.1599, 0.8432, 0.0296], ["H", "2a", 0.2021, 0.5257, 0.5073], ["H", "2a", 0.2118, 1.0438, 0.3731], ["H", "2a", 0.2799, 0.8693, 0.1437], ["H", "2a", 0.2953, 0.5833, 0.3108], ["H", "2a", 0.33, 0.9832, 0.4855], ["H", "2a", 0.3347, 0.3329, 0.6996], ["H", "2a", 0.3676, 0.0211, 0.6367], ["H", "2a", 0.4063, 0.5054, 0.4242], ["H", "2a", 0.4311, 0.0452, 0.3023], ["H", "2a", 0.4616, 0.4795, 0.5819], ["Te", "2a", 0.1647, 0.731, 0.807], ["Te", "2a", 0.3599, 0.2285, 0.0205]], "relaxed_in": "r²SCAN+rVV10", "starting_structure": "a measured one from the Crystallography Open Database"}, "values": {"filled_shells": {"C 2p": {"electrons_per_atom": 3.2, "centre_eV": -5.38, "lower_mark_eV": -11.1, "upper_mark_eV": -1.9}, "H 1s": {"electrons_per_atom": 0.7, "centre_eV": -5.79, "lower_mark_eV": -10.6, "upper_mark_eV": -3.1}, "Te 5s": {"electrons_per_atom": 1.8, "centre_eV": -10.25, "lower_mark_eV": -13.9, "upper_mark_eV": -4.0}, "Te 5p": {"electrons_per_atom": 3.8, "centre_eV": -2.5, "lower_mark_eV": -6.8, "upper_mark_eV": -0.2}}, "shares_within_0.3_eV_of_the_valence_band_top_percent": {"Te 5p": 69, "C 2p": 26, "H 1s": 2, "Te 5s": 1, "the rest": 2}, "shares_within_0.3_eV_of_the_conduction_band_bottom_percent": {"Te 5p": 42, "C 2p": 32, "H 1s": 4, "Te 5s": 1, "the rest": 21}, "shares_of_the_highest_filled_state_percent": {"Te 5p": 73, "C 2p": 24, "H 1s": 1, "Te 5s": 1, "the rest": 1}, "shares_of_the_lowest_empty_state_percent": {"Te 5p": 41, "C 2p": 30, "H 1s": 5, "the rest": 24}}, "ground_state": {"method": "r²SCAN+rVV10", "program": "our DFT code", "energy_above_hull_meV_per_atom": 274, "magnetic_order": "none"}, "notes_on_the_results": {"notes": ["The remaining notes are on the crystal's structure and ground state.", "Its volume ends 6% smaller than in the measured structure from which it began. The calculation leaves out thermal and zero-point expansion."]}, "run_times": {"this_property": ["Our DFT code, r²SCAN+rVV10 single point with density of states (60 atoms, 54 k-points, 288-point k-mesh for the density of states): 4.4 min on 16 vCPUs (Intel Xeon)."]}}